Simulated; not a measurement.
{"formula": "SrAl2Ge2", "space_group": "Pnma", "property": "orbital make-up of the electronic states", "method": {"name": "r²SCAN, with Löwdin's projections of the states", "program": "our DFT code", "known_error": "In our tests on 61 crystals, our DFT code and VASP agreed within 0.05 eV on a centre and 1 point on a share nine times in ten, but another choice of orbitals often changes a share by 10 to 60% of itself, and typically moves a centre by 0.1 eV, or by 0.3 for an early metal's d and 0.7 for a metal's p."}, "notes": ["Our DFT code projects the states on free atoms' orbitals, made orthogonal by Löwdin's method, and our own script averages over energy, so counts and shares are approximate.", "A shell's centre is the mean energy of the middle 80% of its filled states, over all its element's atoms, and its marks are the means around their 10% and 90% points. Its count includes its share of the bonds, so a formally empty shell has one too.", "Energies are from the Fermi level, and states are counted down to −17 eV. A shell may have gaps between its marks, so its centre is a mean and needn't be a level. Weight in a distant band can pull a mark far out, and the centre too.", "Densities of states are of both spins, and are converged to about 5%, except beside narrow peaks and in dips. Those at the Fermi level are averaged over about 0.1 eV, so beside a steep edge they take in its tail.", "The rest of the states lies in shells that aren't named, such as most elements' outer s, or in no orbital, as between the atoms. Most metals' empty p shells aren't projected on, so their neighbours' counts and shares take in part of that weight.", "The empty d shell of Sr is projected on for the shares, and not for the counts.", "The d shell of Sr is wide enough to take in part of the neighbours' states, so its weight at the Fermi level can be too high."], "caution": "The crystal's structure or ground state is in some doubt; see the notes after the results.", "structure": {"cell": {"a": 10.136, "b": 4.168, "c": 10.822}, "sites": [["Sr", "4c", 0.2485, 0.25, 0.1808], ["Al", "4c", 0.4042, 0.25, 0.453], ["Al", "4c", 0.4558, 0.25, 0.8889], ["Ge", "4c", 0.0224, 0.25, 0.8364], ["Ge", "4c", 0.1556, 0.25, 0.4648]], "relaxed_in": "r²SCAN", "starting_structure": "a guess, made by putting other elements into another crystal's structure, and relaxing or resizing it with learned potentials"}, "values": {"filled_shells": {"Al 3p": {"electrons_per_atom": 2.0, "centre_eV": -4.53, "lower_mark_eV": -9.7, "upper_mark_eV": -1.5}, "Ge 4s": {"electrons_per_atom": 1.3, "centre_eV": -9.02, "lower_mark_eV": -10.8, "upper_mark_eV": -4.0}, "Ge 4p": {"electrons_per_atom": 3.5, "centre_eV": -2.97, "lower_mark_eV": -6.0, "upper_mark_eV": -0.9}}, "states_at_the_fermi_level_per_eV_per_atom": 0.041, "mean_states_per_eV_per_atom_in_ranges_from_the_fermi_level": {"−1.5 to 0 eV": 0.28, "−0.3 to 0 eV": 0.066, "0 to 0.3 eV": 0.033, "0 to 1.5 eV": 0.35}, "shares_at_the_fermi_level_percent": {"Ge 4p": 64, "Sr 4d": 11, "Al 3p": 10, "Ge 4s": 3, "the rest": 11}, "states_at_the_fermi_level_per_eV_per_atom_of_its_element": {"Sr 4d": 0.023, "Al 3p": 0.01, "Ge 4s": 0.003, "Ge 4p": 0.065}}, "ground_state": {"method": "r²SCAN", "program": "our DFT code", "energy_above_hull_meV_per_atom": 44, "magnetic_order": "none"}, "notes_on_the_results": {"notes": ["Within 1.5 eV of the Fermi level the density of states, per eV and atom and averaged over about 0.1 eV, is highest (0.66) at +0.95 eV. Within 1.5 eV of the Fermi level it is lowest (0.025) at +0.05 eV.", "The remaining notes are on the crystal's structure and ground state.", "The crystal lies 44 meV per atom above another structure of this formula, one from the Materials Project in space group P-3m1.", "The ground state's bands, in r²SCAN, touch or overlap only slightly, and that functional can close a real gap."]}, "run_times": {"this_property": ["Our DFT code, r²SCAN single point with density of states, 2 runs (20 atoms, 144 k-points, 672-point k-mesh for the density of states): 50 to 58 s each on 16 vCPUs (AMD EPYC).", "Of these, the runs added for the analysis of the shells (methods run: r²SCAN) used 13 vCPU-minutes.", "Of these, the runs added for the analysis of the Fermi level (methods run: r²SCAN) used 15 vCPU-minutes.", "A calculation may also rest on runs that weren't added for it."]}}